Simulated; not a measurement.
{"formula": "GeSbSe", "space_group": "C2/m", "property": "electronic permittivity and Born charges", "method": {"name": "HSE06 perturbation theory, with the ions held, on the structure from r²SCAN+rVV10", "program": "dft", "known_error": "In our tests of HSE06 on 19 crystals without moments, the electronic permittivity was typically 2% from the measured one, and at worst 35% too low."}, "notes": ["The indices and the reflectance, at normal incidence, hold well below the gap and above the vibrations, and the polarisability is by Clausius and Mossotti's relation. A single permittivity is a mean over directions, and the single index and the reflectance follow from the mean electronic permittivity. The principal indices are listed lowest first, and the birefringence is their spread.", "Tensors have x along a and y in the plane of a and b, and a Born tensor is that of the atom at its site's listed position, with a row for each direction of the field.", "The structure's stability wasn't tested in HSE06.", "The values leave out spin–orbit coupling."], "caution": "Some of these results are doubtful; see the notes after them.", "structure": {"cell": {"a": 11.634, "b": 4.14, "c": 7.057, "beta": 91}, "sites": [["Ge", "4i", 0.0553, 0, 0.2965], ["Sb", "4i", 0.3859, 0, 0.9215], ["Se", "4i", 0.1418, 0, 0.6065]], "relaxed_in": "r²SCAN+rVV10", "starting_structure": "a calculated one from the Alexandria database"}, "values": {"electronic_permittivity": 12.1, "refractive_index": 3.48, "principal_refractive_indices": [3.163, 3.388, 3.858], "birefringence": 0.695, "reflectance_below_the_gap": 0.307, "electronic_polarisability_Å3_per_formula_unit": 16.0, "electronic_permittivity_tensor": [[10.0, 0, 0.2], [0, 14.9, 0], [0.2, 0, 11.4]], "born_charges_e": [{"site": "Ge", "mean": 2.13, "tensor": [[0.98, 0, 0.06], [0, 2.3, 0], [-0.64, 0, 3.1]]}, {"site": "Sb", "mean": -0.46, "tensor": [[0.47, 0, 0.01], [0, -1.57, 0], [0.33, 0, -0.27]]}, {"site": "Se", "mean": -1.67, "tensor": [[-1.45, 0, -0.07], [0, -0.73, 0], [0.32, 0, -2.83]]}]}, "ground_state": {"method": "r²SCAN+rVV10", "program": "dft", "energy_above_hull_meV_per_atom": 66, "magnetic_order": "none"}, "notes_on_the_results": {"notes": ["The DFT code puts the error of ε∞ from its k-points at 0.34, or 2.8% of its mean, which is within the 5% that we allow.", "Light that passes straight through the layers has indices of 3.380 and 3.858, which differ by 0.479.", "Where the gap without exact exchange is narrow or closed, as it is here, HSE06's electronic permittivity can be far off.", "The remaining notes are on the crystal's structure and ground state.", "Another structure of this formula, one built by analogy with a form of GeAsSe, in space group Pnna, lies 52 meV per atom below the crystal.", "In r²SCAN+rVV10, a gap as narrow as this crystal's is often half the real one, or less."]}, "run_times": {"this_property": ["HSE06 single point (6 atoms, 48 k-points): 16 s on 16 vCPUs (Intel Xeon).", "HSE06 DFPT permittivity and Born charges with their ground state (6 atoms, 48 k-points, 1,728-point k-mesh for the field's response in a reduced basis, 12-point k-mesh for the exact exchange in that response): 28 min on 32 vCPUs (Intel Xeon).", "Together these used 15 vCPU-hours."]}}